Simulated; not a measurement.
{"formula": "Fe4SnP12", "space_group": "Im-3", "property": "altermagnetism and spin splitting", "method": {"name": "r²SCAN", "program": "dft", "known_error": "Its classing of a given order agreed with a second analysis for all 137 antiferromagnets in our tests, so it is as sure as the calculated order and structure."}, "notes": ["In the calculated order, spins are opposed in all of the Fe–Fe pairs at 3.91 Å and in none at 5.53 Å. The real crystal's pattern can be another.", "The values leave out spin–orbit coupling.", "The remaining notes are on the crystal's structure and ground state.", "r²SCAN puts the magnetic metals Cr, Fe and Co too low in energy beside many of their compounds, so one that has been made can seem unstable, most of all where that element is among its competing phases. r²SCAN puts grey tin, the reference for Sn, about 0.1 eV per atom too far below white tin, the metal (against the real difference in Mehl et al., arXiv:2010.07168). So a metal's formation energy can be about 0.1 eV too high for each Sn atom, as our fit to measured intermetallics also finds, with a wide scatter. That changes its energy above the hull only where elemental Sn is a competing phase.", "r²SCAN can give a metal moments that are too large, or that the real one lacks, and can choose the wrong order."], "caution": "The crystal's structure or ground state is in some doubt; see the notes after the results.", "structure": {"cell": {"a": 7.826}, "sites": [["Fe", "8c", 0.25, 0.25, 0.25], ["Sn", "2a", 0, 0, 0], ["P", "24g", 0, 0.147, 0.3538]], "relaxed_in": "r²SCAN", "starting_structure": "a calculated one from the Alexandria database"}, "values": {"is_altermagnet": false, "largest_spin_moment_within_a_sphere_μB": 0.69, "best_other_order_less_best_altermagnet_meV_per_magnetic_atom": -29}, "ground_state": {"method": "r²SCAN", "program": "dft", "energy_above_hull_meV_per_atom": 124, "magnetic_order": "antiferromagnetic"}, "notes_on_the_results": {"notes": ["It isn't an altermagnet, since a translation takes one spin's atoms to the other's, which makes the two spins' bands the same at every k-point. Of the orders that were searched, the best altermagnet lies 29 meV per Fe higher. That compares the best order of each sort on the structure and k-points of the search's rougher runs, and so leaves out what each gains by relaxing.", "The remaining notes are on the crystal's structure and ground state.", "The ground state's bands, in r²SCAN, touch or overlap only slightly, and that functional can close a real gap."]}}